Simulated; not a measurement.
{"material": "amorphous SiO₂/largely crystalline HfO₂ with an oxide layer of 75% Pa and 25% Nb", "family": "dipole layers between amorphous silica and largely crystalline hafnia", "design": {"dopant": "Nb", "codopant": "Pa", "share": 75}, "added_cations_1e14_per_cm2": {"Nb": 1.81, "Pa": 5.44}, "method": "Learned potentials made this structure. NEP89 quenched the two films, and PET-MAD relaxed them, and then, with every mass set to 25 u, melted the middle of the stack at 5000 K, held it at 3200 K for 4.5 ps, cooled it to 1400 K in 9 ps and then to 100 K, and relaxed it. r²SCAN at 500 eV (PAW, Γ point, dipole correction) then relaxed it for up to 12 steps, towards 0.12 eV/Å. Atoms tagged 0 stayed where the potentials put them, and those tagged 2 moved as one body. The undoped stacks' and crystalline oxides' values were calculated beforehand in the DFT code, with the same PAW files. A threshold shift is the vacuum step of a blank, which is the same stack with a layer of HfO₂, less this stack's.", "check_against_measurements": "This method missed its check: for six elements, differences between mean shifts were 0.32 V off, where 0.25 was allowed and predicting no change gives 0.44. That supports a large change's direction, and not its size. The other quantities are unchecked. No measured shift was compared for Nb. No measured shift was compared for Pa.", "limits": "There is no silicon channel, gate metal or fixed charge, and the layer was put at the interface by hand. The potentials have no explicit long-range electrostatics. PET-MAD's energies favour large dipoles more than r²SCAN's do, so it probably exaggerates differences between layers. The slab's free faces can set its gap. The melt's height is fixed by an assumed volume for each oxide, which the added thickness mostly repeats.", "note": "This is one small glass. Its step scatters from glass to glass by 0.6 to 1.2 V, depending on the layer, so only the mean of many is a prediction. A state's shares are as the DFT code divides it among the atoms, and another division would give other shares.", "zero_of_the_shifts": "The blank only adds HfO₂ to HfO₂, which should shift nothing, yet its vacuum step lies 0.26 ± 0.05 V from that of the stack with no layer, for an unknown cause. So the zero of these shifts is unsure by about that much, and those from the blank were mostly more negative than the measured ones. This layer's mean shift is negative from the blank and positive from the stack with no layer, so the calculation doesn't show which way it moves a threshold.", "threshold_shift_of_all_cells_V": {"mean": -0.155, "standard_error": 0.06, "cells": 128, "mean_from_the_stack_with_no_layer": 0.11}, "r2SCAN": {"vacuum_step_hafnia_less_silica_eV": -1.26, "slab_gap_eV": 2.882, "highest_filled_state_shares": {"O": 0.95, "Si": 0.0, "Hf": 0.04, "Pa": 0.0, "Nb": 0.0}, "lowest_empty_state_shares": {"O": 0.09, "Si": 0.0, "Hf": 0.0, "Pa": 0.9, "Nb": 0.0}, "threshold_shift_V": -0.324, "largest_force_left_eV_per_angstrom": 0.055, "dopants": {"Nb": {"effective_coordination_number": 4.85, "oxygen_bond_angstrom": 1.932, "share_of_its_oxygens_on_Si": 0.1, "share_of_its_oxygens_on_Hf": 0.6}, "Pa": {"effective_coordination_number": 5.34, "oxygen_bond_angstrom": 2.174, "share_of_its_oxygens_on_Si": 0.27, "share_of_its_oxygens_on_Hf": 0.53}}, "Si_O_Si_bridges": 43, "oxygens_on_one_Si": 10, "O_O_bonds": 0}, "structure_from_the_learned_potentials": {"cell_angstrom": [10.5, 10.5, 30.0], "elements": "O O Si O O O O Si O O O Si O O O Si O Si Si O O O O O O O Si O Si Si O O O Si O O Si O Si O Si O O O O Si O O Si O Si O O O O Si O O Si O O Si Si O O Si Si O Si Si O O O Hf O Hf O Hf Hf Hf Hf Hf O O O O O Hf O O O O O O O Hf O Hf O Hf O Hf O O Hf O Hf O Hf O O O Hf O O O O Hf O O O O O Hf O Hf Hf O O O Hf O Hf O O O O Hf O Hf O O O O O O O Pa Pa O O O Nb Nb Pa O O O O O O O Pa O O O O Pa O O Pa O", "tags": "0111011001111001111101001101100101010000011001100000110001111011000011011112221212222212111212112221222111221211112221221212112112111111222221211111111111111111111111111111", "positions_angstrom": [[8.967, 6.445, 8.399], [9.987, 0.531, 13.041], [1.384, 3.46, 12.122], [4.687, 6.982, 9.839], [9.405, 0.626, 8.286], [7.737, 7.814, 10.542], [9.192, 4.891, 10.51], [9.169, 3.607, 6.53], [5.308, 5.463, 5.572], [2.247, 4.432, 19.086], [7.41, 8.891, 12.826], [7.458, 9.283, 11.252], [4.78, 8.258, 12.035], [7.286, 8.563, 8.163], [1.901, 3.538, 7.812], [0.505, 10.169, 12.114], [8.571, 10.341, 10.745], [2.008, 4.308, 9.234], [9.736, 10.258, 9.622], [3.174, 9.28, 9.966], [4.008, 9.13, 7.652], [3.614, 4.684, 9.39], [6.119, 5.39, 8.004], [0.86, 5.498, 9.073], [4.301, 0.698, 11.876], [7.925, 3.427, 12.442], [3.455, 10.267, 8.648], [6.546, 5.008, 11.396], [3.124, 1.04, 12.889], [6.698, 5.622, 6.452], [3.082, 10.198, 5.49], [0.53, 0.154, 10.523], [2.336, 0.606, 7.824], [10.173, 1.757, 14.082], [7.866, 4.524, 6.105], [2.611, 2.522, 12.552], [9.377, 0.523, 6.658], [7.292, 7.122, 6.097], [1.704, 3.716, 6.21], [3.676, 7.601, 5.356], [1.979, 0.696, 6.229], [1.996, 10.409, 12.698], [1.392, 6.859, 14.154], [3.804, 6.419, 7.536], [4.608, 0.813, 9.17], [2.371, 6.372, 12.928], [6.054, 2.301, 10.86], [8.884, 2.026, 6.206], [8.414, 7.812, 9.074], [9.402, 3.874, 8.116], [4.685, 5.792, 8.728], [0.396, 0.261, 6.081], [1.43, 3.396, 10.468], [3.497, 0.415, 16.894], [2.661, 4.949, 5.647], [9.754, 5.168, 9.02], [0.123, 4.007, 5.848], [0.115, 3.002, 13.046], [6.325, 3.44, 11.997], [2.538, 7.251, 11.562], [6.155, 10.021, 10.685], [7.172, 8.71, 6.529], [8.194, 4.922, 11.773], [1.695, 4.996, 12.44], [8.358, 9.813, 6.16], [4.127, 9.036, 6.035], [3.829, 6.07, 5.954], [2.122, 2.226, 5.653], [3.769, 7.975, 10.767], [5.296, 0.877, 10.643], [5.762, 9.239, 5.863], [9.772, 8.717, 9.11], [4.855, 8.999, 14.807], [5.782, 0.73, 20.463], [9.336, 7.825, 19.32], [3.911, 9.526, 23.109], [0.41, 5.645, 24.589], [2.158, 1.69, 24.212], [2.046, 0.632, 20.394], [7.406, 4.282, 23.119], [5.666, 5.937, 20.525], [2.159, 6.942, 24.217], [9.149, 5.692, 22.637], [7.411, 8.09, 24.643], [9.147, 0.441, 22.626], [0.409, 8.088, 24.639], [6.008, 5.234, 15.25], [0.409, 4.279, 23.114], [0.475, 4.549, 20.989], [8.83, 1.904, 15.013], [5.46, 9.808, 19.063], [5.662, 8.412, 22.828], [0.829, 1.428, 15.184], [2.158, 5.691, 22.633], [3.958, 4.503, 20.965], [2.024, 2.156, 16.563], [7.406, 2.837, 24.641], [7.408, 9.528, 23.109], [9.155, 3.166, 22.825], [9.16, 6.126, 20.577], [9.158, 8.412, 22.825], [0.408, 9.527, 23.11], [7.403, 0.395, 24.583], [0.602, 7.033, 20.667], [7.788, 5.517, 16.223], [0.321, 9.805, 20.745], [9.154, 1.691, 24.211], [5.657, 3.165, 22.827], [0.373, 3.353, 19.255], [5.66, 5.694, 22.635], [7.456, 1.928, 20.779], [1.861, 1.864, 18.638], [7.523, 3.448, 19.319], [0.557, 7.454, 17.359], [3.91, 0.392, 24.582], [2.16, 3.162, 22.822], [0.409, 2.835, 24.634], [9.118, 0.67, 20.414], [5.656, 0.442, 22.623], [3.909, 8.086, 24.639], [5.68, 4.457, 19.058], [2.159, 8.412, 22.825], [7.62, 6.803, 17.605], [5.66, 6.941, 24.222], [3.96, 1.764, 20.281], [3.967, 3.353, 19.06], [5.657, 1.688, 24.212], [9.229, 4.768, 19.109], [6.287, 1.851, 18.58], [0.401, 0.394, 24.582], [3.904, 8.481, 19.529], [5.409, 7.268, 18.919], [2.284, 5.794, 20.587], [7.398, 7.271, 14.955], [9.668, 5.71, 15.523], [3.682, 1.117, 14.401], [7.406, 5.645, 24.599], [9.158, 6.942, 24.221], [3.906, 2.834, 24.641], [3.909, 4.278, 23.116], [2.156, 0.439, 22.629], [0.686, 3.652, 17.164], [3.909, 5.644, 24.591], [3.952, 7.078, 20.992], [7.671, 3.679, 17.12], [3.87, 6.086, 13.576], [3.219, 5.798, 16.277], [7.295, 8.552, 18.748], [7.677, 1.477, 16.775], [0.395, 1.835, 20.7], [5.878, 1.863, 15.619], [3.826, 3.144, 17.037], [0.737, 8.188, 19.063], [4.85, 0.205, 15.736], [9.467, 7.744, 13.95], [3.812, 9.841, 21.024], [2.422, 7.122, 18.996], [8.605, 10.268, 18.581], [8.663, 6.088, 12.773], [6.58, 10.118, 16.605], [0.015, 8.644, 12.254], [7.422, 4.633, 21.001], [4.29, 4.135, 14.996], [9.166, 2.185, 18.848], [7.35, 7.099, 20.618], [2.133, 9.608, 18.989], [7.413, 9.858, 20.904], [5.777, 7.505, 13.673], [2.218, 3.748, 15.073], [5.239, 3.405, 13.169], [1.25, 5.648, 16.158], [9.636, 9.04, 15.259]]}, "structure_after_r2SCAN": {"cell_angstrom": [10.5, 10.5, 30.0], "elements": "O O Si O O O O Si O O O Si O O O Si O Si Si O O O O O O O Si O Si Si O O O Si O O Si O Si O Si O O O O Si O O Si O Si O O O O Si O O Si O O Si Si O O Si Si O Si Si O O O Hf O Hf O Hf Hf Hf Hf Hf O O O O O Hf O O O O O O O Hf O Hf O Hf O Hf O O Hf O Hf O Hf O O O Hf O O O O Hf O O O O O Hf O Hf Hf O O O Hf O Hf O O O O Hf O Hf O O O O O O O Pa Pa O O O Nb Nb Pa O O O O O O O Pa O O O O Pa O O Pa O", "tags": "0111011001111001111101001101100101010000011001100000110001111011000011011112221212222212111212112221222111221211112221221212112112111111222221211111111111111111111111111111", "positions_angstrom": [[8.967, 6.445, 8.399], [10.289, 0.675, 12.809], [1.519, 3.472, 12.027], [4.771, 7.008, 9.79], [9.405, 0.626, 8.286], [7.794, 7.858, 10.556], [9.252, 4.987, 10.552], [9.169, 3.607, 6.53], [5.308, 5.463, 5.572], [2.406, 4.721, 18.676], [7.604, 9.012, 12.799], [7.588, 9.36, 11.217], [5.019, 8.265, 11.955], [7.286, 8.563, 8.163], [1.901, 3.538, 7.812], [0.752, 10.182, 11.971], [8.742, 10.376, 10.749], [2.012, 4.325, 9.211], [9.843, 10.244, 9.572], [3.262, 9.3, 9.987], [4.008, 9.13, 7.652], [3.611, 4.708, 9.403], [6.119, 5.39, 8.004], [0.86, 5.498, 9.073], [4.557, 0.714, 11.947], [7.908, 3.518, 12.382], [3.455, 10.267, 8.648], [6.548, 4.992, 11.141], [3.278, 1.016, 12.856], [6.698, 5.622, 6.452], [3.082, 10.198, 5.49], [0.719, 0.099, 10.368], [2.336, 0.606, 7.824], [10.384, 1.838, 13.916], [7.866, 4.524, 6.105], [2.63, 2.38, 12.362], [9.377, 0.523, 6.658], [7.292, 7.122, 6.097], [1.704, 3.716, 6.21], [3.676, 7.601, 5.356], [1.979, 0.696, 6.229], [2.24, 10.298, 12.613], [1.557, 6.794, 14.02], [3.804, 6.419, 7.536], [4.608, 0.813, 9.17], [2.601, 6.357, 12.834], [6.156, 2.31, 10.693], [8.884, 2.026, 6.206], [8.414, 7.812, 9.074], [9.402, 3.874, 8.116], [4.685, 5.792, 8.728], [0.396, 0.261, 6.081], [1.415, 3.384, 10.4], [3.79, 0.438, 16.784], [2.661, 4.949, 5.647], [9.754, 5.168, 9.02], [0.123, 4.007, 5.848], [0.248, 3.181, 13.006], [6.352, 3.464, 11.809], [2.692, 7.318, 11.541], [6.311, 10.074, 10.58], [7.172, 8.71, 6.529], [8.131, 5.01, 11.702], [2.051, 4.957, 12.278], [8.358, 9.813, 6.16], [4.127, 9.036, 6.035], [3.829, 6.07, 5.954], [2.122, 2.226, 5.653], [3.925, 8.015, 10.745], [5.392, 0.883, 10.586], [5.762, 9.239, 5.863], [9.788, 8.703, 9.071], [5.069, 9.056, 14.666], [6.025, 0.97, 20.15], [9.512, 8.065, 19.024], [4.127, 9.795, 22.766], [0.626, 5.914, 24.245], [2.374, 1.959, 23.869], [2.281, 0.845, 20.095], [7.623, 4.551, 22.776], [5.853, 6.165, 20.167], [2.376, 7.211, 23.874], [9.366, 5.962, 22.294], [7.628, 8.359, 24.3], [9.363, 0.711, 22.282], [0.625, 8.357, 24.296], [6.268, 5.41, 14.948], [0.625, 4.548, 22.771], [0.704, 4.786, 20.644], [9.023, 1.961, 14.798], [5.697, 9.979, 18.836], [5.878, 8.681, 22.485], [1.02, 1.474, 15.018], [2.374, 5.96, 22.29], [4.122, 4.753, 20.61], [2.365, 2.163, 16.256], [7.623, 3.106, 24.298], [7.625, 9.797, 22.766], [9.372, 3.435, 22.482], [9.34, 6.357, 20.231], [9.374, 8.681, 22.482], [0.624, 9.796, 22.767], [7.62, 0.664, 24.24], [0.788, 7.274, 20.34], [8.007, 5.66, 16.028], [0.523, 10.047, 20.448], [9.371, 1.96, 23.868], [5.873, 3.434, 22.484], [0.592, 3.541, 18.942], [5.876, 5.963, 22.292], [7.688, 2.195, 20.483], [2.208, 2.11, 18.386], [7.738, 3.674, 19.004], [0.74, 7.592, 17.101], [4.127, 0.661, 24.239], [2.377, 3.432, 22.479], [0.625, 3.104, 24.291], [9.34, 0.891, 20.084], [5.872, 0.712, 22.28], [4.126, 8.356, 24.296], [5.867, 4.604, 18.763], [2.375, 8.682, 22.482], [7.812, 6.818, 17.503], [5.877, 7.21, 23.878], [4.226, 2.013, 20.019], [4.098, 3.561, 18.782], [5.873, 1.957, 23.869], [9.477, 4.955, 18.777], [6.585, 1.972, 18.282], [0.617, 0.664, 24.238], [4.093, 8.709, 19.206], [5.574, 7.473, 18.57], [2.466, 6.045, 20.245], [7.646, 7.509, 14.928], [9.896, 5.857, 15.366], [3.743, 1.234, 14.4], [7.622, 5.914, 24.256], [9.374, 7.212, 23.878], [4.122, 3.104, 24.298], [4.125, 4.548, 22.772], [2.372, 0.709, 22.286], [0.933, 3.695, 16.838], [4.125, 5.914, 24.248], [4.156, 7.321, 20.663], [7.853, 3.804, 16.834], [4.105, 6.132, 13.473], [3.446, 5.852, 16.091], [7.488, 8.739, 18.448], [7.941, 1.571, 16.578], [0.617, 2.067, 20.367], [6.162, 1.84, 15.366], [4.139, 3.207, 16.782], [0.915, 8.416, 18.746], [5.115, 0.226, 15.589], [9.686, 7.795, 13.812], [3.986, 10.084, 20.689], [2.616, 7.37, 18.681], [8.863, 10.464, 18.234], [8.348, 6.209, 12.759], [6.811, 10.161, 16.491], [0.176, 8.684, 12.142], [7.652, 4.914, 20.642], [4.547, 4.248, 14.834], [9.377, 2.38, 18.515], [7.514, 7.366, 20.281], [2.293, 9.84, 18.681], [7.664, 10.103, 20.558], [6.07, 7.528, 13.573], [2.521, 3.813, 14.853], [5.239, 3.446, 12.955], [1.472, 5.687, 16.058], [9.96, 9.162, 15.01]]}, "run_times": ["melt and quench of 2 cells with the learned potential PET-MAD, 64 runs (172 atoms): 2,257 to 5,533 s each on 4 vCPUs (AMD EPYC, Intel Xeon).", "r²SCAN relaxation, 128 runs (172 atoms): 308 to 2,374 s each on 16 vCPUs (AMD EPYC, Intel Xeon).", "HSE06 single point, 4 runs (172 atoms): 555 to 691 s each on 16 vCPUs (AMD EPYC)."]}